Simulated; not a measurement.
{"formula": "BaTi(BO3)2", "space_group": "R-3", "property": "point defect", "of": {"defect": "La on Ba's site"}, "method": {"name": "HSE06 supercell at one k-point, with the atoms held where r²SCAN left them after a search in PBEsol, and corrected for its size", "program": "VASP 6.6.1, with our DFT code for the band gap and the permittivities, and pydefect 0.10.1 for the correction"}, "notes": ["Charges from +1 to −1 were calculated, in a supercell of 80 atoms whose images lie 10.1 Å apart. There, at one mean-value k-point, away from Γ, VASP relaxed eleven defect structures with PBEsol, and then, with r²SCAN, the best at each charge that the defect held. A relaxation stops, often at its first step in the second functional, once it is predicted to gain under 4 meV more in the first or 8 meV in the second, and that gain is counted. One that runs out of steps may have up to 50 meV left. The size correction (after Kumagai and Oba) uses a static permittivity of 15.0 to 17.6 by axis.", "Only the nearest neighbours are listed, so longer bonds may be left out.", "In such a compound of Ti, HSE06's gap may be too wide as well as too narrow, and the levels' depths err with it.", "The remaining notes are on the crystal's structure and ground state.", "The gap in r²SCAN is typically 20 to 30% too narrow, by our tests."], "caution": "Some of these results are doubtful; see the notes after them.", "values": {"host_band_gap_eV": 4.24, "stable_charges": [1, 0], "further_charges_may_be_stable": true, "transition_levels": [{"charges": "+1/0", "above_valence_band_eV": 3.53, "below_conduction_band_eV": 0.71}]}, "structure": {"cell": {"a": 5.039, "c": 16.418}, "sites": [["Ba", "3a", 0, 0, 0], ["Ti", "3b", 0, 0, 0.5], ["B", "6c", 0, 0, 0.2339], ["O", "18f", 0.0239, 0.4671, 0.9035]], "relaxed_in": "r²SCAN", "starting_structure": "a measured one from the Crystallography Open Database"}, "ground_state": {"method": "r²SCAN", "program": "our DFT code", "energy_above_hull_meV_per_atom": 0, "magnetic_order": "none"}, "notes_on_the_results": {"notes": ["The perfect crystal gains by a distortion that a defect or a carrier set off in another calculation, so it is probably unstable at 0 K, and these numbers are for the undistorted form.", "VASP then ran HSE06 on two of the defect's structures and on the perfect cell, with the atoms held. Those are the states that were stable in r²SCAN or might become so, with any other spin that lay lowest in PBEsol but that neither of the two could hold, and the hybrid hasn't tested any other charge. The valence-band top is the perfect cell's highest level, moved by r²SCAN's step from its k-point to the true top, and the gap of 4.2 eV is HSE06's by our DFT code.", "As the Fermi level rises through the gap, the defect's charge goes from +1 to 0. (+1/0) lies 3.53 eV above the valence-band top and 0.71 eV below the conduction-band bottom. No negative state was found to be stable in the gap (but no starting structure put a second electron into the first one's distortion).", "Counting from the valence-band top, the study from r²SCAN's energies, in the same gap, has (+1/0) at 3.34 eV. That study's energy at a charge of 0 isn't plain r²SCAN's, whose self-interaction tends to spread a carrier. The trapped electron's energy is taken from its orbital, as calculated in the same structure without that carrier.", "At a charge of +1, it has 11 O at 2.54 to 3.36 Å and 6 B at 3.13 to 3.42 Å, where Ba had 12 O at 2.79 to 3.17 Å and 6 B at 3.34 Å (of which 1 O is now 3.42 Å away). At a charge of 0, with one unpaired electron and 94% of the atoms' spin on one Ti, it has 10 O at 2.49 to 3.30 Å and 6 B at 3.01 to 3.50 Å, where Ba had 12 O at 2.79 to 3.17 Å and 6 B at 3.34 Å (of which 2 O are now 3.45 to 3.52 Å away), and lies 0.3 Å off the site.", "With self-interaction taken out, the study in r²SCAN traps an electron 0.89 eV from the conduction-band bottom, at a charge of 0. Methods can differ by half an eV or more on such a carrier, even on one structure.", "Where La has a partly filled d or f shell, its levels are less sure, since its structures and spins come from semilocal functionals, and a hybrid too can misplace such a shell. At a charge of −1 the extra electrons spread widely from each of the search's usual starting structures that settled in PBEsol, whose conduction band lies too low. So four distorted starting structures were relaxed again at a k-point where that band lies 0.14 eV higher. None gave a settled structure with those electrons localised in the gap. A DX centre isn't ruled out."], "on_the_method": {"known_error": "Twenty donors' levels were 0.13 eV from measured ones on average, but the eight deeper than 0.1 eV were 0.3 off and the worst 1.2."}}, "run_times": {"this_property": ["Our DFT code, r²SCAN single point (10 atoms, 81 k-points): 4 s on 4 vCPUs (Intel Xeon 6975P-C).", "Our DFT code, HSE06 single point with band energies (10 atoms, 81 k-points, bands at 1 k-point): 4.9 min on 16 vCPUs (AMD EPYC).", "Our DFT code, r²SCAN single point with band energies (10 atoms, 196 k-points, bands at 4 k-points): 7 s on 4 vCPUs (AMD EPYC).", "Our DFT code, r²SCAN DFPT Γ-point phonons, permittivity and Born charges with their ground state (10 atoms, 162 k-points, further k-points of its own for the field's response): 4 s on one H100 GPU.", "pydefect, finite-size charge corrections, 17 runs: 2 to 4 s each on 4 vCPUs (AMD EPYC), summing to 37 s.", "Its runs, timed or not, include those on the perfect crystal, and the semilocal search for the defect's structures."]}}